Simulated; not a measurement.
{"formula": "Sr3Cr2O8", "space_group": "R-3m", "property": "magnetic ground state among collinear orders", "method": {"name": "r²SCAN", "program": "dft", "known_error": "On oxides and halides that come out as metals without a U in our tests, it told rightly whether a magnet has a net moment or is an antiferromagnet in 25 of 44, and gave moments to 32 of 38 that have no magnetic order. Its competing phases and elements may have used one too. Put on one zero, their energies agreed within 0.13 meV per atom in nine of ten, but about one magnetic run in fifty ended in another state."}, "notes": ["The moments are spins alone, and a site's is that within a sphere whose radius is about 0.4 of its atom's shortest bond.", "The polarisation is averaged over about 0.1 eV.", "Without a U, r²SCAN can turn an insulating oxide or halide with moments into a metal.", "r²SCAN can give a metal moments that are too large, or that the real one lacks, and can choose the wrong order."], "caution": "Some of these results are doubtful; see the notes after them.", "values": {"magnetic_order": "ferromagnetic", "kind_of_order_is_decided_in_this_method": false, "net_moment_μB_per_formula_unit": 2.0, "magnetisation_T": 0.13, "site_moments_μB": {"Cr": 0.75}, "spin_polarisation_at_fermi_level_percent": 100, "whole_band_gap_of_the_insulating_spin_eV": 3.48, "list_of_orders_from_another_structure_or_filling": [{"order": "spins opposed in all of the Cr–Cr pairs at 3.79 Å, none at 4.34 Å and none at 4.36 Å", "energy_meV_per_magnetic_atom": 0.0}, {"order": "parallel spins", "energy_meV_per_magnetic_atom": 0}, {"order": "spins opposed in all of the Cr–Cr pairs at 3.79 Å, all at 4.34 Å and all at 4.36 Å", "energy_meV_per_magnetic_atom": 0.3}, {"order": "spins opposed in all of the Cr–Cr pairs at 3.79 Å, none at 4.34 Å and all at 4.36 Å", "energy_meV_per_magnetic_atom": 3.5}]}, "measured": ["Measured on Sr3Cr2O8 (monoclinic, orbitally ordered, C2/c): saturation moment per atom 0.1515 μB (single crystal, in a saturating field, 1.5 K, pulsed high-field magnetisation)."], "structure": {"cell": {"a": 5.558, "c": 20.175}, "sites": [["Sr", "3a", 0, 0, 0], ["Sr", "6c", 0, 0, 0.2032], ["Cr", "6c", 0, 0, 0.406], ["O", "6c", 0, 0, 0.323], ["O", "18h", 0.1675, 0.8325, 0.1016]], "relaxed_in": "r²SCAN", "starting_structure": "a measured one from the Crystallography Open Database"}, "ground_state": {"method": "r²SCAN", "program": "dft", "energy_above_hull_meV_per_atom": 0}, "notes_on_the_results": {"notes": ["By their coarse meshes of k-points, the list's energies can be several meV off.", "The runs in the list of orders had another structure, spin state or filling of the orbitals than the ground state, so their energies don't measure the coupling of its spins.", "The magnetic order is undecided, since the lowest states are too close to rank with confidence. One of them has opposed spins and no net moment, and the values are for another.", "This is the lowest state found from 24 collinear starts. The list's distances and energies, per Cr, are from rougher runs with fewer k-points, on one structure close to the final one. With the two compared states relaxed and with the full k-points, the best other state lies within 0.1 meV per Cr of it. The list leaves out further states, from +4.7 up.", "Parallel spins gain 21 meV per Cr on leaving the crystal's symmetry, under which the electrons share a degenerate level's orbitals equally. That comes from filling some of those orbitals rather than others, together with the distortion, and mostly from the filling if the atoms hardly move.", "A distortion to a lower symmetry strains the crystal by up to 0.4% and shifts atoms by up to 0.05 Å, which is averaged out in the structure that is given.", "It is a half-metal, with its gap in the minority spin."]}}